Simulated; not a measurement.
{"conductor": "HfSi2 (C49)", "space_group": "Cmcm (63)", "shape": "a free-standing (010) film with both faces ending in Si that, as cut, lies 2.10 Å above the next layer, of Hf", "atoms_in_the_bare_cut's_repeat": "Hf2Si6", "nominal_thickness_nm_at_r²SCAN's_lattice": 0.97, "series": ["The (010) films of HfSi2 (C49) with both faces ending in Si that, as cut, lies 2.10 Å above the next layer, of Hf"], "about": "The ballistic conductance counts the channels that are open along the current, with the atoms at rest. It's the most that this perfect periodic structure could pass, with ideal contacts, and isn't a resistivity: a real line conducts far less once it's longer than a mean free path, and roughness can scatter its surface's states most.", "method": "Plane-wave PAW DFT in VASP, in r²SCAN, PBEsol, RPBE and PBEsol+SOC, at 450 eV, with the datasets Si and Hf_pv, about 15 Å of vacuum and no dipole correction. The structure is r²SCAN's, and in PBEsol and RPBE it's scaled evenly to that method's own bulk volume, without being relaxed again. PBEsol+SOC adds spin–orbit coupling to PBEsol's converged potential, without further self-consistency. The self-consistent run, which gives the work function, has a Gaussian smearing of 0.06 eV, and k-points that span 60 Å or more. In its fixed potential we took the bands and their slopes at 1193 k-points in r²SCAN, on a mesh that is 3 times as fine near the Fermi level. Our own script then continued each level linearly across its cell of that mesh, found the chemical potential at 300 K, and averaged the number of open channels over the electrons' energies. The bulk's values are calculated likewise, along the same direction. The nominal thickness is that of a layer that holds the conductor's atoms at the bulk's mean volume for an atom. The excess energy is at 0 K, over as much of the bulk crystal as its atoms make, with the rest as diamond Si. That is a lower bound, as the conductor may form a richer compound before it can stand beside that element. 1 fΩ m² is 10⁻¹⁵ Ω m², and one quantum is 77.5 µS.", "structure_found_by": "It's a flat cut through the crystal. It keeps r²SCAN's bulk lattice along its plane, in the shortest repeat. PBEsol relaxed all its atoms, both as cut and from a shaken start with no symmetry. The shaken one ended no lower, to within 5 meV, so r²SCAN then relaxed the other. Longer repeats and other packings weren't searched, so it needn't be the lowest form, and a real film might reconstruct or break up. r²SCAN's relaxation has 0.1 eV of smearing, and k-points that span 40 Å or more. With those it also tried a start with parallel moments and one with mixed signs. No moment of 0.1 μB stayed that lowers the cell by 3 meV, so the final runs start with no spin.", "tests": "Our sums gave free electrons' exact conductance within 1% in one, two and three dimensions, but they can miscount at a node or a small gap, usually upwards, unless the mesh there is very fine. Several metals' bulk conductances are within about 1% of those that a second code, our DFT code, gave by another method, and CoSi's and CuAl2's within 3%. A finer mesh moved most tested bulks' by at most about 1%. In seven films, of Cu, Ru, Mo, NiAl, MoP, CoSi and NbAs, a cutoff of 600 eV, 5 Å more vacuum, denser k-points or a finer mesh for the bands moved r²SCAN's conductance by at most 1.1%, its excess energy by 0.4% and its work function by 0.03 eV (0.7%). ", "lab_check": "The conductance hasn't been checked against measurements. The work functions missed our check, on 24 clean faces of ten elements, in films of 1.5 nm or more, against Derry, Kern and Worth's recommended values (as arXiv:1902.07811 quotes them). On average r²SCAN's were 0.28 eV (5.9%) off, PBEsol's 0.20 eV (4.2%) and RPBE's 0.41 eV (8.7%), mostly too low, where our mark was 5%. Their changes between faces were 38 to 43% off, against a mark of 35%, though about 89% had the right sign.", "results": {"r²SCAN": {"ballistic_conductance_along": {"[001]": {"in_quanta_of_2e2_over_h_per_nm_of_width": 10.1, "per_area_of_the_cross_section_per_fOhm_m2": 0.802, "the_bulk's_per_fOhm_m2": 0.417, "over_the_bulk's": 1.92, "quanta_with_the_chemical_potential_shifted_by_eV": {"-0.2": 10.6, "-0.1": 11.1, "+0.1": 9.52, "+0.2": 8.4}, "conductivity_over_the_bulk's_if_all_states_had_one_lifetime": 1.45}, "[100]": {"in_quanta_of_2e2_over_h_per_nm_of_width": 10.7, "per_area_of_the_cross_section_per_fOhm_m2": 0.856, "the_bulk's_per_fOhm_m2": 0.365, "over_the_bulk's": 2.34, "quanta_with_the_chemical_potential_shifted_by_eV": {"-0.2": 11.2, "-0.1": 11.5, "+0.1": 10.4, "+0.2": 9.28}, "conductivity_over_the_bulk's_if_all_states_had_one_lifetime": 1.72}}, "density_of_states_at_the_chemical_potential_per_eV_and_atom_of_the_conductor": 0.637, "the_bulk's_density_of_states": 0.216, "work_function_eV": 5.38, "excess_energy_eV_per_atom": 0.426, "excess_energy_per_nominal_surface_J_m2": 2.05}, "PBEsol": {"lengths_scaled_by": 0.9942, "ballistic_conductance_along": {"[001]": {"in_quanta_of_2e2_over_h_per_nm_of_width": 10.0, "per_area_of_the_cross_section_per_fOhm_m2": 0.803, "the_bulk's_per_fOhm_m2": 0.422, "over_the_bulk's": 1.9, "quanta_with_the_chemical_potential_shifted_by_eV": {"-0.2": 10.5, "-0.1": 11.0, "+0.1": 9.4, "+0.2": 8.22}, "conductivity_over_the_bulk's_if_all_states_had_one_lifetime": 1.39}, "[100]": {"in_quanta_of_2e2_over_h_per_nm_of_width": 10.8, "per_area_of_the_cross_section_per_fOhm_m2": 0.869, "the_bulk's_per_fOhm_m2": 0.375, "over_the_bulk's": 2.32, "quanta_with_the_chemical_potential_shifted_by_eV": {"-0.2": 11.5, "-0.1": 11.5, "+0.1": 10.5, "+0.2": 9.1}, "conductivity_over_the_bulk's_if_all_states_had_one_lifetime": 1.63}}, "density_of_states_at_the_chemical_potential_per_eV_and_atom_of_the_conductor": 0.716, "the_bulk's_density_of_states": 0.227, "work_function_eV": 5.29, "excess_energy_eV_per_atom": 0.38, "excess_energy_per_nominal_surface_J_m2": 1.85}, "RPBE": {"lengths_scaled_by": 1.0101, "ballistic_conductance_along": {"[001]": {"in_quanta_of_2e2_over_h_per_nm_of_width": 10.0, "per_area_of_the_cross_section_per_fOhm_m2": 0.793, "the_bulk's_per_fOhm_m2": 0.429, "over_the_bulk's": 1.85, "quanta_with_the_chemical_potential_shifted_by_eV": {"-0.2": 10.4, "-0.1": 11.0, "+0.1": 9.59, "+0.2": 8.65}, "conductivity_over_the_bulk's_if_all_states_had_one_lifetime": 1.41}, "[100]": {"in_quanta_of_2e2_over_h_per_nm_of_width": 10.8, "per_area_of_the_cross_section_per_fOhm_m2": 0.849, "the_bulk's_per_fOhm_m2": 0.379, "over_the_bulk's": 2.24, "quanta_with_the_chemical_potential_shifted_by_eV": {"-0.2": 11.3, "-0.1": 11.5, "+0.1": 10.5, "+0.2": 9.5}, "conductivity_over_the_bulk's_if_all_states_had_one_lifetime": 1.66}}, "density_of_states_at_the_chemical_potential_per_eV_and_atom_of_the_conductor": 0.719, "the_bulk's_density_of_states": 0.244, "work_function_eV": 5.17, "excess_energy_eV_per_atom": 0.36, "excess_energy_per_nominal_surface_J_m2": 1.7}, "PBEsol+SOC": {"lengths_scaled_by": 0.9942, "ballistic_conductance_along": {"[001]": {"in_quanta_of_2e2_over_h_per_nm_of_width": 9.22, "per_area_of_the_cross_section_per_fOhm_m2": 0.739, "the_bulk's_per_fOhm_m2": 0.416, "over_the_bulk's": 1.78, "quanta_with_the_chemical_potential_shifted_by_eV": {"-0.2": 9.88, "-0.1": 10.2, "+0.1": 8.65, "+0.2": 7.43}, "conductivity_over_the_bulk's_if_all_states_had_one_lifetime": 1.28}, "[100]": {"in_quanta_of_2e2_over_h_per_nm_of_width": 10.1, "per_area_of_the_cross_section_per_fOhm_m2": 0.812, "the_bulk's_per_fOhm_m2": 0.369, "over_the_bulk's": 2.2, "quanta_with_the_chemical_potential_shifted_by_eV": {"-0.2": 10.8, "-0.1": 10.8, "+0.1": 9.76, "+0.2": 8.26}, "conductivity_over_the_bulk's_if_all_states_had_one_lifetime": 1.47}}, "density_of_states_at_the_chemical_potential_per_eV_and_atom_of_the_conductor": 0.707, "the_bulk's_density_of_states": 0.231}}, "agreement_on_the_conductance_per_area": {"[001]": {"range_across_methods_as_percent_of_their_mean": 8, "it_is": "above the bulk's in every method"}, "[100]": {"range_across_methods_as_percent_of_their_mean": 7, "it_is": "above the bulk's in every method"}}, "inside_the_film": {"about": "In r²SCAN. The shares of the conductance along [001] weigh each state by its projections on the atoms' spheres, which favour d orbitals.", "layers": 6, "spacings_of_the_top_layers_in_the_bulk_and_here_A": [[2.103, 2.189], [0.769, 0.692], [1.549, 1.604]], "percent_of_the_conductance_by_layer_from_the_top": [["Si2", 22.6], ["Hf", 23.5], ["Si", 3.9], ["Si", 3.9], ["Hf", 23.5], ["Si2", 22.6]]}, "structure_in_r²SCAN": {"repeat_A": [[3.6376, 0.0, 0.0], [0.0, 3.6583, 0.0]], "currents'_directions": {"[001]": [1.0, 0.0, 0.0], "[100]": [0.0, 1.0, 0.0]}, "atoms_A": [["Si", 2.728, 3.658, 7.478], ["Si", 4.547, 1.829, 7.455], ["Hf", 4.547, 3.658, 9.656], ["Si", 2.728, 1.829, 10.348], ["Si", 4.547, 1.829, 11.952], ["Hf", 2.728, 3.658, 12.644], ["Si", 2.728, 1.829, 14.845], ["Si", 4.547, 3.658, 14.822]]}, "run_times": ["r²SCAN relaxation of a bulk crystal, in VASP, 4 runs (2 to 6 atoms): 14 to 372 s each on 16 vCPUs (AMD EPYC, Intel Xeon).", "r²SCAN bands of a bulk crystal, in VASP (6 atoms): 3,902 s on 32 vCPUs (Intel Xeon).", "PBEsol relaxation of a bulk crystal, in VASP, 4 runs (2 to 6 atoms): 5 to 197 s each on 16 vCPUs (Intel Xeon).", "PBEsol bands of a bulk crystal, in VASP (6 atoms): 1,772 s on 32 vCPUs (Intel Xeon).", "RPBE relaxation of a bulk crystal, in VASP, 4 runs (2 to 6 atoms): 10 to 312 s each on 16 vCPUs (AMD EPYC, Intel Xeon).", "RPBE bands of a bulk crystal, in VASP (6 atoms): 1,816 s on 32 vCPUs (AMD EPYC).", "PBEsol bands with spin–orbit coupling of a bulk crystal, in VASP (6 atoms): 18,335 s on 32 vCPUs (AMD EPYC).", "PBEsol relaxation of a film, in VASP, 2 runs (8 atoms): 116 to 314 s each on 16 vCPUs (AMD EPYC).", "r²SCAN relaxation of a film, in VASP (8 atoms): 639 s on 16 vCPUs (AMD EPYC).", "r²SCAN single point of a film, in VASP, 2 runs (8 atoms): 352 to 768 s each on 16 vCPUs (AMD EPYC, Intel Xeon).", "r²SCAN bands of a film, in VASP (8 atoms): 4,154 s on 16 vCPUs (AMD EPYC).", "r²SCAN single point of a bulk crystal, in VASP, 2 runs (2 to 6 atoms): 27 to 665 s each on 16 vCPUs (AMD EPYC).", "PBEsol bands of a film, in VASP (8 atoms): 1,374 s on 16 vCPUs (Intel Xeon).", "PBEsol single point of a bulk crystal, in VASP, 2 runs (2 to 6 atoms): 9 to 191 s each on 16 vCPUs (AMD EPYC, Intel Xeon).", "RPBE bands of a film, in VASP (8 atoms): 2,794 s on 16 vCPUs (AMD EPYC).", "RPBE single point of a bulk crystal, in VASP, 2 runs (2 to 6 atoms): 9 to 192 s each on 16 vCPUs (AMD EPYC).", "PBEsol bands with spin–orbit coupling of a film, in VASP (8 atoms): 7,257 s on 16 vCPUs (AMD EPYC)."]}